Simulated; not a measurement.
{"formula": "Ca4BiSbO", "space_group": "I4mm", "property": "spin–orbit splittings at the band edges", "method": {"name": "r²SCAN with spin–orbit coupling", "program": "dft", "known_error": "In our tests on 11 semiconductors with no atom heavier than tellurium, r²SCAN's split-off energies were typically 5% under the measured ones (in Carrier and Wei, arXiv:cond-mat/0403409), while its gaps are usually too narrow, and its spin splittings have had only one test against measurement (Sakano et al., arXiv:1205.3005)."}, "notes": ["The bands, and so the gap, were made self-consistent with spin–orbit coupling, with no atom moved.", "Coordinates of k are in the reciprocal axes of the conventional cell.", "The remaining notes are on the crystal's structure and ground state.", "Without spin–orbit coupling, the gap in r²SCAN+rVV10 of a compound of Pb, Bi or Po can be far wider than the real one, as it is in PbTe and Bi₂Te₃.", "With spin–orbit coupling a gap in r²SCAN+rVV10 is usually too narrow, so it needn't be nearer the real one than the gap without."], "values": {"r²SCAN_gap_without_the_coupling_eV": 1.23, "r²SCAN_gap_with_the_coupling_eV": 0.84, "valence_top_at": "Γ", "conduction_bottom_at": "zone-boundary point k = (0, 0, 1)", "valence_spin_splitting_meV": 0, "valence_spin_splitting_coefficient_α_eV_Å": "under 0.05", "conduction_spin_splitting_meV": 0, "conduction_spin_splitting_coefficient_α_eV_Å": "under 0.05"}, "structure": {"cell": {"a": 4.687, "c": 16.396}, "sites": [["Ca", "2a", 0, 0, 0], ["Ca", "2a", 0, 0, 0.3306], ["Ca", "4b", 0, 0.5, 0.1594], ["Bi", "2a", 0, 0, 0.8015], ["Sb", "2a", 0, 0, 0.5223], ["O", "2a", 0, 0, 0.1531]], "relaxed_in": "r²SCAN+rVV10", "starting_structure": "a calculated one from the Alexandria database"}, "ground_state": {"method": "r²SCAN+rVV10", "program": "dft", "energy_above_hull_meV_per_atom": 0, "magnetic_order": "none"}, "notes_on_the_results": {"notes": ["Without the coupling, the valence edge at Γ has three levels within 81 meV. With it, the second pair of levels there lies 81 meV lower than the first, and the third 984 meV lower. The closest fit to one threefold level has a split-off energy of 941 meV. That doesn't count as a value, since without the coupling another level lies 813 meV lower, and the coupling here may be strong enough to mingle the two.", "Without the coupling, the conduction edge isn't a threefold level that lies clear of the other bands, so it gets no split-off energy.", "Spins at the valence edge: the band's two branches lie within 1 meV of each other. Near Γ they have no splitting that is linear in k, or one with a coefficient under 0.05 eV Å. The fit gives about 0.007, which is too small to be resolved here.", "Spins at the conduction edge: the band's two branches lie within 1 meV of each other. Near the zone-boundary point k = (0, 0, 1) they have no splitting that is linear in k, or one with a coefficient under 0.05 eV Å. The fit gives about 0.007, which is too small to be resolved here."]}, "run_times": {"this_property": ["r²SCAN single point, 2 runs (7 atoms): 8 s (75 k-points) and 10 s (243 k-points) on 4 vCPUs (AMD EPYC).", "r²SCAN single point with band energies, 4 runs (7 atoms, 75 k-points): from 8 s (bands at 6 k-points) to 18 s (bands at 55 k-points) on 4 vCPUs (AMD EPYC), summing to 44 s.", "r²SCAN+SOC single point with band energies (7 atoms, 75 k-points, with a search for the band edges over many further k-points): 15 s on 16 vCPUs (AMD EPYC).", "Together these used 8.1 vCPU-minutes."]}}